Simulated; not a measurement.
{"formula": "Mg2Ir3PdSn4", "space_group": "P-4m2", "property": "Mössbauer parameters", "of": {"nucleus": "193Ir"}, "method": {"name": "r²SCAN", "program": "dft", "known_error": "These runs use's own PAW data, which differ from the ground state's."}, "notes": ["Spin–orbit coupling is left out, which can move the gradients at and beside Ir and Sn. In our tests it moved some heavy elements' by next to nothing, and Bi's in Bi₂Se₃ by over half."], "structure": {"cell": {"a": 4.183, "c": 11.683}, "sites": [["Mg", "2g", 0, 0.5, 0.273], ["Pd", "1a", 0, 0, 0], ["Ir", "1b", 0.5, 0.5, 0], ["Ir", "2g", 0, 0.5, 0.6426], ["Sn", "1c", 0.5, 0.5, 0.5], ["Sn", "1d", 0, 0, 0.5], ["Sn", "2g", 0, 0.5, 0.8633]], "relaxed_in": "r²SCAN", "starting_structure": "a guess, made by putting other elements into a known structure and scaling its cell"}, "values": {"sites": {"Ir1": {"isomer_shift_mm_per_s": -0.68, "quadrupole_splitting_mm_per_s": 2.33, "Vzz_1e21_V_per_m2": 15.1, "asymmetry": 0, "Vzz_axis": "along c"}, "Ir2": {"isomer_shift_mm_per_s": 0.14, "quadrupole_splitting_mm_per_s": -2.18, "Vzz_1e21_V_per_m2": -14.1, "asymmetry": 0.13, "Vzz_axis": "along c (towards a neighbouring Sn)"}}, "mean_isomer_shift_mm_per_s": -0.13}, "ground_state": {"method": "r²SCAN", "program": "dft", "energy_above_hull_meV_per_atom": 235, "magnetic_order": "none"}, "notes_on_the_results": {"notes": ["The parameters are for atoms at rest. Velocities are for the γ ray of 73 keV. The splitting has the sign of eQVzz, for the ground level's tabulated quadrupole moment Q of +751 mb (Stone, IAEA, INDC(NDS)-0833, 2021). A site's number counts its element's sites in the structure's order.", "By Löwdin's projections in the DFT code, Ir1's d orbitals hold 8.26 electrons, and dxy + dx²−y² − (dxz + dyz)/2 − dz² is −0.08, with z along the axis of Vzz; Ir2's d orbitals hold 8.38 electrons, and dxy + dx²−y² − (dxz + dyz)/2 − dz² is +0.08, with z along the axis of Vzz. These counts move charge from anions to cations, so they compare only between sites with like neighbours, and to about 0.03 electron. A positive imbalance makes Vzz more positive, but uneven p orbitals, which aren't counted, often outweigh it.", "The isomer shift is against Ir metal, from the density at the nucleus by a straight line that is fitted to the measured shifts of 7 sites. So few sites make the known error itself unsure, and five of them are complex ions, which we calculated in salts of our own choice."]}, "run_times": {"this_property": ["r²SCAN single point with electric field gradients (10 atoms, 1,960 k-points): 2.8 min on 4 vCPUs (Intel Xeon).", "r²SCAN single point with electric field gradients on a coarser k-mesh as a check (10 atoms, 968 k-points): 72 s on 4 vCPUs (Intel Xeon).", "r²SCAN single point (10 atoms, 432 k-points): 51 s on 4 vCPUs (AMD EPYC).", "Together these used 19 vCPU-minutes."]}}